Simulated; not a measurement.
{"formula": "Cu3PS4", "space_group": "Pmn2_1", "property": "relaxed structure and ground state", "method": {"name": "optB86b-vdW", "program": "VASP 6.6.1", "in_general": "The crystal is relaxed with density functional theory in VASP, a plane-wave PAW code, using optB86b-vdW, a nonlocal van der Waals functional, with spin. DFT starts from a learned potential's guess (PET-MAD or PET-OMat) where that lies near the starting structure, and from the starting structure too where the guess goes far. A few collinear magnetic orders are tried wherever a moment survives, and the relaxation keeps the starting symmetry unless such an order lowers it. All this is at 0 K, for perfectly ordered crystals, without zero-point energy, spin–orbit coupling or a Hubbard U. VASP gives the energies, forces and stresses, and our own optimiser moves the atoms and the cell, with the stress corrected for the finite cutoff."}, "structure": {"cell": {"a": 7.238, "b": 6.306, "c": 6.061}, "sites": [["Cu", "2a", 0, 0.1503, 0], ["Cu", "4b", 0.2465, 0.3243, 0.4904], ["P", "2a", 0, 0.8257, 0.5021], ["S", "2a", 0, 0.137, 0.6238], ["S", "2a", 0, 0.8204, 0.1558], ["S", "4b", 0.2389, 0.6669, 0.6176]], "relaxed_in": "optB86b-vdW", "starting_structure": "a measured one from the Crystallography Open Database", "before_relaxation": {"space_group": "Pmn2_1", "cell": {"a": 7.282, "b": 6.339, "c": 6.075}, "sites": [["Cu", "2a", 0, 0.1475, 0], ["Cu", "4b", 0.2456, 0.3216, 0.489], ["P", "2a", 0, 0.8234, 0.5016], ["S", "2a", 0, 0.1281, 0.6193], ["S", "2a", 0, 0.8175, 0.1601], ["S", "4b", 0.233, 0.668, 0.6119]]}}, "values": {"volume_Å3_per_atom": 17.29, "density_g_per_cm3": 4.2, "formation_energy_eV_per_atom": -0.308, "band_gap_eV": 1.01, "least_direct_gap_eV": 1.02, "magnetic_order": "none"}, "measured": ["Measured at an unlisted temperature: a = 7.282 Å, b = 6.339 Å and c = 6.075 Å (Zeitschrift für Kristallographie 217, 51, 2002; COD 8104123). The relaxed volume is 1.4% smaller. In the measured cell, the relaxed fractional coordinates put every atom within 0.06 Å of its measured place."], "notes_on_the_results": {"notes": ["Relaxed Cu₃PS₄: space group Pmn2_1, 16 atoms in the primitive cell, 17.29 Å³ per atom, 4.20 g/cm³", "Neighbours: Cu1 has 4 S (2 at 2.28 and 2 at 2.33 Å) [CuS₄ tetrahedron]. Cu2 has 4 S (1 at 2.26, 1 at 2.28 and 2 at 2.29 Å) [CuS₄ tetrahedron, angles 104 to 114°]. P has 4 S (2 at 2.10 and 2 at 2.12 Å). S1 has 1 P at 2.10 Å and 3 Cu (1 at 2.28 and 2 at 2.29 Å). S2 has 1 P at 2.10 Å and 3 Cu at 2.28 Å. S3 has 1 P at 2.12 Å and 3 Cu (1 at 2.26, 1 at 2.29 and 1 at 2.33 Å). The shortest Cu–Cu distance is 3.51 Å.", "Formation energy: −0.308 eV per atom, from fcc Cu (space group Fm-3m), black P (space group Cmce; measured enthalpies usually start from red P or else from white P, which lies higher) and orthorhombic S₈ (space group Fddd).", "Magnetism: no moments survive from a start with parallel spins.", "Band gap (optB86b-vdW): 1.01 eV, indirect, from the zone-boundary point k = (0, 0.5, 0) to Γ. The least direct gap is 1.02 eV, at Γ. Here k is in the reciprocal axes of the conventional cell."]}, "run_times": {"this_calculation": ["VASP, optB86b-vdW single point, 2 runs (16 atoms): 35 s (3×3×3 k-mesh, spin-polarised, light settings) and 52 s (72 k-points) on 32 vCPUs.", "The learned potential PET-OMat, finite-difference Hessian to precondition DFT's relaxation (16 atoms): 10 s on 4 vCPUs (AMD EPYC).", "VASP, optB86b-vdW relaxation (16 atoms, 3×3×3 k-mesh, 3 steps): 75 s on 32 vCPUs (Intel Xeon).", "VASP, optB86b-vdW single point with band energies (16 atoms, 36 k-points, bands at 94 k-points): 1.8 min on 32 vCPUs (Intel Xeon).", "Together these used 2.4 vCPU-hours."]}}